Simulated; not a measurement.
{"formula": "Ba12Cu6Al", "space_group": "Im-3", "property": "magnetic moments under pressure", "method": {"name": "r²SCAN, from cells of slightly less and more volume with the shape and atoms relaxed, at 0 K", "program": "dft", "known_error": "In our tests of r²SCAN on three strongly magnetic metals, the net moment's fall with pressure was within 12% of the measured one in two of them, but three times too small in YFe₂, and in 29 crystals whose d ln m/d ln V was 1 or more, another meta-GGA found no magnetic order in half, and typically differed by a factor of two in the rest."}, "caution": "The crystal's structure or ground state is in some doubt; see the notes after the results.", "structure": {"cell": {"a": 11.453}, "sites": [["Ba", "24g", 0, 0.182, 0.3027], ["Cu", "12e", 0.1061, 0, 0.5], ["Al", "2a", 0, 0, 0]], "relaxed_in": "r²SCAN", "starting_structure": "a guess, made by putting other elements into a known structure and scaling its cell"}, "values": {"log_moment_slope_with_log_volume": 0.64, "hydrostatic_bulk_modulus_GPa": 14.5}, "ground_state": {"method": "r²SCAN", "program": "dft", "energy_above_hull_meV_per_atom": 70, "magnetic_order": "ferromagnetic"}, "notes_on_the_results": {"notes": ["With 2% less and more volume (steps of 0.02 in ln V), and the shape and atoms relaxed, in the same magnetic order, the pressure changes by +0.30 and −0.28 GPa, which is a bulk modulus of 14.5 GPa.", "The integral of the spin density's size, which is 0.18 μB per atom, changes by −1.22% when squeezed and by +1.32% when stretched, so d ln m/d ln V is 0.64. The net moment changes by −0.016 and +0.003 μB per formula unit.", "The remaining notes are on the crystal's structure and ground state.", "DFT often gives a metal weak moments that the real one lacks, so this one's may not be real."]}, "run_times": {"this_property": ["r²SCAN relaxation in a fixed cell, 3 runs (19 atoms, 5×5×5 k-mesh, spin-polarised): from 45 s to 72 s (both of those: 3 steps) on 16 vCPUs, summing to 2.8 min."]}}